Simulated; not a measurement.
{"step": "OH* → H* + O*", "face": "RuAl(100)", "about": "Part of a network of reactions for the thermal atomic layer deposition of RuAl on itself. The slab was cut from the crystal at rev-vdW-DF2's lattice (a = 2.993 Å), and is 8.8 Å thick, with its lowest 57% of atoms held and Al outermost. In rev-vdW-DF2 it had the lowest surface energy of 8 endings of 5 low-index faces that aren't polar, each in its smallest cell, at chemical potentials midway between those of the film's equilibria with its two neighbouring solids. In rev-vdW-DF2's tests of this slab with Cl, CO and an adatom, a finer k-mesh than the energies' moved an energy of adsorption by up to 0.02 eV (0.9%), a wider cell (where the site was the same) by 0.02 eV (0.9%), and more held layers by 0.02 eV (1.2%), where the percentages are of those energies' mean size.", "method": "Plane-wave PAW DFT in our DFT code. rev-vdW-DF2 made the structures and vibrations, from starts that learned potentials proposed, and r²SCAN+rVV10, optB88-vdW and RPBE are single points on those structures. optB88-vdW is close kin to rev-vdW-DF2, so their agreement shows little, and RPBE has no dispersion, so it binds large fragments too weakly. A star marks what is adsorbed. Each fragment is alone in its cell on a clean face, where a film that grows is crowded and rough. Energies are electronic, with no zero-point energy unless they say so. The slab is Al48Ru36, with its lowest 48 atoms held, in a cell of 1.07 nm² by 25 Å, with a dipole correction. Its k-mesh is 2×2 shifted for structures and 3×3 for energies, which are extrapolated from a Gaussian smearing of 0.2 eV. Each energy had a search for lower electronic states. rev-vdW-DF2's also tested for a magnet, and the other methods have spin only where it found one. Wavenumbers are with the slab held still, so by the reduced mass the stretch of a bond to one of its atoms is too low, by up to about half where that atom is much the lighter. Reactants and products are each at their lowest found, and apart, from runs that aren't among those timed here. Atoms count as bonded within 1.22 times the sum of their covalent radii plus 0.1 Å, and hollows of different stacking aren't told apart.", "search": "The learned potential PET-MAD began 18 scans and 40 guesses with the bonds half made, and refined the lowest, which it also tried at 24 other places. Another learned potential climbed from 32 copies of the lowest tops. DFT tried 1 of the lowest paths, and a lower one may exist. Moves between sites and conformers are taken to be faster than the step. One calculator jumped between all these structures, which is the likely cause of any warning on its trajectory's energy.", "known_errors": ["Against 15 barriers of small molecules on Ru, Rh, Ir and NiAl, derived from measurements (three are those of functionals that match molecular beams, one of them RPBE), the mean absolute error was 0.41 eV (46% of the mean size) in rev-vdW-DF2, 0.50 (55%) in r²SCAN+rVV10, 0.35 (39%) in optB88-vdW and 0.16 (18%) in RPBE. On average rev-vdW-DF2 put the 7 from the gas 0.56 eV (77%) too low, the 5 splittings on the surface 0.29 eV (31%) too low and the 3 recombinations 0.28 eV (22%) too high. In rev-vdW-DF2, 29 differences between them of over 0.2 eV (0.87 on average) were 58% off, and 86% had the right sign. So rev-vdW-DF2 missed our pass mark (0.2 eV and 25%, with differences under 50% off and 85% right in sign). RPBE met it. Trends between faces are barely tested. No measured case had a halogen, a precursor or a large ligand, or was on Mo or a silicide.", "A random 162 steps were searched again on PET-MAD alone, about three times as hard and from another seed. In rev-vdW-DF2 its top was over 0.1 eV lower (about 14% of a typical barrier) in 24, and that much higher in 11. Only 10 of the lower ones were converged saddles that lead to the products, and those were at most 0.5 eV lower.", "As a test of the program alone, VASP made r²SCAN+rVV10 single points on the same structures for 1099 steps of smaller fragments without spin. Its barriers differed from our DFT code's by a mean 0.004 eV (0.6% of their mean size), and by at most 0.03."], "outcome": "The top is a saddle that was converged on DFT's forces, with a negative curvature along its mode. DFT relaxations from its two sides gave the structures before and after it. Those could stop at 0.05 eV/Å, so either may be a shelf and no true minimum.", "top_above_the_reactants_eV": {"rev-vdW-DF2": 0.96, "r²SCAN+rVV10": 1.02, "optB88-vdW": 0.99, "RPBE": 1.03, "range": "0.07 eV, 7% of their mean size (0.06 eV without RPBE)"}, "reaction_energy_eV": {"rev-vdW-DF2": 0.07, "r²SCAN+rVV10": 0.29, "optB88-vdW": -0.07, "RPBE": 0.08, "range": "0.36 eV, 282% of their mean size (0.36 eV without RPBE)", "signs": "differ"}, "rates": {"about": "By transition-state theory, at kT/h over the highest in free energy of the top and the two sides, with no tunnelling, diffusion or count of equivalent paths. Where two fragments meet, a constant is per site, and is to be multiplied by both coverages. The adsorbate's atoms vibrate harmonically on a rigid slab, with imaginary modes and those under 50 cm⁻¹ raised to that, which understates the entropy of what is loosely bound.", "°C": [200, 300, 400], "forward": {"rev-vdW-DF2_zero_point_change_to_the_top_eV": -0.17, "rev-vdW-DF2_prefactor_over_the_top_at_300_°C_per_s": "4.0e+12", "log10_rate_constant_per_s": {"rev-vdW-DF2": [4.2, 5.7, 6.7], "r²SCAN+rVV10": [3.5, 5.1, 6.2], "optB88-vdW": [3.8, 5.4, 6.5], "RPBE": [3.4, 5.0, 6.2], "range": [0.8, 0.7, 0.5], "range_without_RPBE": [0.7, 0.6, 0.5]}}, "backward": {"rev-vdW-DF2_zero_point_change_to_the_top_eV": -0.05, "rev-vdW-DF2_prefactor_over_the_top_at_300_°C_per_s": "3.7e+12", "log10_rate_constant_per_s": {"rev-vdW-DF2": [3.7, 5.3, 6.4], "r²SCAN+rVV10": [5.3, 6.6, 7.5], "optB88-vdW": [1.8, 3.7, 5.1], "RPBE": [2.9, 4.7, 5.9], "range": [3.5, 2.9, 2.4], "range_without_RPBE": [3.5, 2.9, 2.4]}}}, "in_rev-vdW-DF2": {"apart": {"OH*": "O to 2 Al", "H*": "H to 1 Al", "O*": "O to 2 Al"}, "along_the_path": {"before": {"eV_against_the_top_on_the_structures_mesh": -0.96, "parting_O1–H2_Å": 0.98, "bonded": "O to 2 Al"}, "top": {"eV_against_the_top_on_the_structures_mesh": 0.0, "parting_O1–H2_Å": 1.38, "bonded": "O to 2 Al; H to 1 Ru"}, "after": {"eV_against_the_top_on_the_structures_mesh": -0.65, "parting_O1–H2_Å": 2.43, "bonded": "O to 2 Al; H to 1 Ru"}}, "at_the_top": {"bonds_to_the_slab_Å": {"O1–Al(s)": [1.87, 1.87], "H2–Ru(s)": [1.94]}, "bader_charge_e": -1.48, "bader_charges_e": {"O1": -1.48, "H2": 0.0}, "work_function_eV": {"clean": 3.36, "with_it": 3.74}, "d_band_centre_of_the_bonded_atoms_when_clean_eV": -1.24, "largest_move_of_a_slab_atom_Å": 0.2, "wavenumbers_cm-1": "1240i 250 390 477 882 958", "structure_Å": "O1 0.00 0.00 1.37; H2 -0.65 -0.97 0.63; Al(s) -0.99 1.01 0.15; Al(s) 1.31 -0.52 0.15; Ru(s) -0.72 -1.09 -1.30"}}, "run_times": ["a search for a fragment's poses with the learned potential PET-MAD (86 atoms): 77 s on 16 vCPUs (AMD EPYC).", "a search for a step's saddles with the learned potential PET-MAD (86 atoms): 589 s on 16 vCPUs (AMD EPYC).", "rev-vdW-DF2 search for a saddle and its ends in our DFT code, with the learned potential PET-MAD choosing the steps (86 atoms): 392 s on 16 vCPUs (AMD EPYC).", "rev-vdW-DF2 relaxation of a slab in our DFT code (84 atoms): 28 s on 16 vCPUs (AMD EPYC).", "rev-vdW-DF2 single point on a slab in our DFT code, with a search for lower electronic states, 3 runs (84 to 86 atoms): 19 to 288 s each on 16 vCPUs (AMD EPYC).", "r²SCAN+rVV10 single point on a slab in our DFT code, with a search for lower electronic states, 2 runs (84 to 86 atoms): 89 to 174 s each on 16 vCPUs (AMD EPYC).", "optB88-vdW single point on a slab in our DFT code, with a search for lower electronic states, 2 runs (84 to 86 atoms): 42 to 71 s each on 16 vCPUs (AMD EPYC).", "RPBE single point on a slab in our DFT code, with a search for lower electronic states, 2 runs (84 to 86 atoms): 21 to 42 s each on 16 vCPUs (AMD EPYC).", "searches for saddles and their ends with a learned potential, and not DFT (86 atoms): 13 s on one shared H100.", "rev-vdW-DF2 force constants of an adsorbate by finite differences in our DFT code (86 atoms): 176 s on 16 vCPUs (AMD EPYC)."]}